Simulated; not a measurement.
{"formula": "YIrAl11", "space_group": "C2/m", "property": "electric field gradients and quadrupole couplings", "method": {"name": "r²SCAN", "program": "dft", "known_error": "These runs use's own PAW data, which differ from the ground state's."}, "notes": ["The gradients are for atoms at rest. Vzz is the tensor's principal value of largest size. A coupling is the size of eQVzz/h, for the isotope's tabulated quadrupole moment Q (Stone, IAEA, INDC(NDS)-0833, 2021). A site's number counts its element's sites in the structure's order.", "Spin–orbit coupling is left out, which can move the gradients at and beside Ir. In our tests it moved some heavy elements' by next to nothing, and Bi's in Bi₂Se₃ by over half."], "caution": "Some of these results are doubtful; see the notes after them.", "values": {"sites": {"Y": {"Vzz_1e21_V_per_m2": -2.23, "asymmetry": 0.44}, "Ir": {"Vzz_1e21_V_per_m2": 5.21, "asymmetry": 0.24, "Vzz_axis": "at 60° to its shortest bond (to Al)", "isotope": "191Ir", "quadrupole_coupling_size_MHz": 103, "highest_NQR_line_MHz": 51.9}, "Al1": {"Vzz_1e21_V_per_m2": -2.24, "asymmetry": 0.73, "isotope": "27Al", "quadrupole_coupling_size_MHz": 7.95, "highest_NQR_line_MHz": 2.2}, "Al2": {"Vzz_1e21_V_per_m2": 1.23, "asymmetry": 0.63, "isotope": "27Al", "quadrupole_coupling_size_MHz": 4.35, "highest_NQR_line_MHz": 1.22}, "Al3": {"Vzz_1e21_V_per_m2": 2.06, "asymmetry": 0.59, "isotope": "27Al", "quadrupole_coupling_size_MHz": 7.32, "highest_NQR_line_MHz": 2.07}, "Al4": {"Vzz_1e21_V_per_m2": -1.39, "asymmetry": 0.84, "isotope": "27Al", "quadrupole_coupling_size_MHz": 4.92, "highest_NQR_line_MHz": 1.33}}}, "structure": {"cell": {"a": 5.169, "b": 12.592, "c": 7.09, "beta": 110.33}, "sites": [["Y", "2a", 0, 0, 0], ["Ir", "2d", 0, 0.5, 0.5], ["Al", "2c", 0, 0, 0.5], ["Al", "4e", 0.25, 0.25, 0], ["Al", "8j", 0.1086, 0.3913, 0.2247], ["Al", "8j", 0.1816, 0.1745, 0.3578]], "relaxed_in": "r²SCAN", "starting_structure": "a guess, made by putting other elements into a known structure and scaling its cell"}, "ground_state": {"method": "r²SCAN", "program": "dft", "energy_above_hull_meV_per_atom": 75, "magnetic_order": "none"}, "notes_on_the_results": {"notes": ["By Löwdin's projections in the DFT code, Ir's d orbitals hold 8.20 electrons, and dxy + dx²−y² − (dxz + dyz)/2 − dz² is −0.07, with z along the axis of Vzz. These counts move charge from anions to cations, so they compare only between sites with like neighbours, and to about 0.03 electron. A positive imbalance makes Vzz more positive, but uneven p orbitals, which aren't counted, often outweigh it.", "The gradient at Ir is less sure than the known error says.", "At Y, Al1, Al2, Al3 and Al4, a coarser mesh of k-points may change the gradient by up to a quarter, or by 0.04 × 10²¹ V/m² where it is small.", "Where the asymmetry is near 1, Vzz's sign and axis say little."]}, "run_times": {"this_property": ["r²SCAN single point with electric field gradients (13 atoms, 900 k-points): 1.9 min on 4 vCPUs (Intel Xeon).", "r²SCAN single point with electric field gradients on a coarser k-mesh as a check (13 atoms, 450 k-points): 55 s on 4 vCPUs (Intel Xeon).", "r²SCAN single point (13 atoms, 450 k-points): 11 s on 16 vCPUs (AMD EPYC).", "Together these used 14 vCPU-minutes."]}}